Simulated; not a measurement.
{"formula": "PbSeO3", "space_group": "P2_1/m", "property": "Seebeck coefficient against doping and temperature", "of": {"carriers": "electrons"}, "method": {"name": "Boltzmann equation at a constant relaxation time, on HSE06's bands with spin–orbit coupling, as our own script fitted them to its levels and r²SCAN's", "program": "The DFT code and BoltzTraP2 26.3.1", "known_error": "In our only tests with gaps over 1 eV in r²SCAN, on three oxides and TiCoSb, whose gaps reach 2.2 eV, it fell short of all 14 measured coefficients, typically by a third."}, "notes": ["BoltzTraP2 interpolated the bands from 216 k-points that symmetry leaves distinct, and misses further points near the edges by about 1 meV.", "Each mass is that of one parabolic band with as many electrons and the same conductivity or Seebeck coefficient.", "The values without an axis are for grains of all orientations side by side. In so low a symmetry the axes are the conductivity's principal ones, which are found anew at each doping and temperature.", "While one sign of carrier conducts, the coefficient depends on how the relaxation time changes with energy, and not on its length. The second set of values has scattering in proportion to the density of states, which in doped crystals missed measurements by more, nearly always falling short, and sometimes had the wrong sign.", "Doping only moves the Fermi level in the static crystal's bands, which is crude at 10²¹ per cm³. Phonon drag and polarons are left out, and whether the crystal can be so doped or so heated isn't calculated.", "The remaining notes are on the crystal's structure and ground state.", "The gap in r²SCAN is typically 20 to 30% too narrow, by our tests.", "With spin–orbit coupling a gap in r²SCAN is usually too narrow, so it needn't be nearer the real one than the gap without."], "caution": "Some of these results are doubtful; see the notes after them.", "values": {"net_doping_per_cm3": [1e+18, 1e+19, 1e+20, 1e+21], "seebeck_coefficient_microvolt_per_K": {"300 K": [-448, -255, -94, -33], "600 K": [-541, -345, -163, -69], "900 K": [-610, -413, -226, -106]}, "seebeck_coefficient_with_scattering_by_density_of_states_microvolt_per_K": {"300 K": [-395, -205, -57, 47], "600 K": [-483, -287, -106, 35], "900 K": [-537, -340, -150, 8]}, "seebeck_coefficient_by_axis_microvolt_per_K": {"best conducting": {"300 K": [-447, -254, -92, -28], "600 K": [-539, -342, -160, -65], "900 K": [-607, -410, -223, -106]}, "second": {"300 K": [-449, -256, -94, -29], "600 K": [-542, -345, -162, -56], "900 K": [-605, -408, -220, -86]}, "third": {"300 K": [-449, -256, -96, -59], "600 K": [-549, -353, -173, -109], "900 K": [-634, -437, -254, -150]}}, "conductivity_over_relaxation_time_1e18_per_ohm_m_s": {"300 K": [0.043, 0.43, 4.0, 21], "600 K": [0.039, 0.39, 3.6, 20], "900 K": [0.031, 0.31, 2.9, 17]}, "conductivity_over_relaxation_time_by_axis_1e18_per_ohm_m_s": {"best conducting": {"300 K": [0.059, 0.59, 5.4, 27], "600 K": [0.052, 0.52, 4.8, 25], "900 K": [0.042, 0.41, 3.8, 22]}, "second": {"300 K": [0.054, 0.53, 5.0, 27], "600 K": [0.048, 0.48, 4.5, 24], "900 K": [0.039, 0.38, 3.6, 20]}, "third": {"300 K": [0.017, 0.17, 1.6, 9.9], "600 K": [0.016, 0.16, 1.5, 10], "900 K": [0.014, 0.13, 1.3, 9.5]}}, "fermi_level_above_the_conduction_band_bottom_eV": {"300 K": [-0.07, 0.0, 0.1, 0.36], "600 K": [-0.2, -0.08, 0.07, 0.32], "900 K": [-0.36, -0.18, 0.02, 0.28]}, "conductivity_mass_in_electron_masses": {"300 K": [0.65, 0.66, 0.71, 1.3], "600 K": [0.73, 0.73, 0.79, 1.4], "900 K": [0.9, 0.91, 0.98, 1.6]}, "seebeck_mass_in_electron_masses": {"300 K": [0.7, 0.71, 0.72, 1.1], "600 K": [0.73, 0.73, 0.74, 1.2], "900 K": [0.82, 0.83, 0.86, 1.3]}, "highest_power_factor_over_relaxation_time_1e10_W_per_m_K2_s": {"300 K": 3.8, "600 K": 9.6, "900 K": 19}, "doping_at_that_power_factor_per_cm3": {"300 K": 5e+19, "600 K": 1e+20, "900 K": 1e+21}, "seebeck_coefficient_at_that_power_factor_microvolt_per_K": {"300 K": -137, "600 K": -145, "900 K": -106}, "gap_of_these_bands_eV": 3.83}, "structure": {"cell": {"a": 4.568, "b": 5.537, "c": 6.593, "beta": 106.62}, "sites": [["Pb", "2e", 0.1304, 0.25, 0.3019], ["Se", "2e", 0.4096, 0.25, 0.8393], ["O", "2e", 0.7917, 0.25, 0.8798], ["O", "4f", 0.2941, 0.0148, 0.6657]], "relaxed_in": "r²SCAN", "starting_structure": "a measured one from the Crystallography Open Database"}, "ground_state": {"method": "r²SCAN", "program": "dft", "energy_above_hull_meV_per_atom": 0, "magnetic_order": "none"}, "notes_on_the_results": {"notes": ["The bands are r²SCAN's, corrected by a fit to HSE06's own levels at 51 k-points. Near the edges the fit misses a point that is left out of it by about 1 meV, on average.", "The bands have a gap of 3.83 eV, against a gap of 3.15 eV in r²SCAN with spin–orbit coupling.", "Within 0.3 eV of their bottom, the conduction bands have minima at the zone-boundary point k = (0.5, 0, 0) (one valley). Here k is in the reciprocal axes of the conventional cell. Valleys with a barrier of under 15 meV between them count as one.", "The highest power factor is sought among the dopings of 10¹⁷ to 10²¹ per cm³ that give the coefficient the carriers' own sign, and leave the Fermi level within 0.5 eV of the gap. At 900 K it is still rising at one of those limits."]}, "run_times": {"this_property": ["r²SCAN+SOC single point with band energies, 7 runs (10 atoms, 60 k-points): from 6 s (bands at 9 k-points) to 16 s (bands at 80 k-points) on 16 vCPUs, summing to 73 s.", "Gaussian-process model of a hybrid's correction to the bands, 3 runs: 1 to 2 s each on 4 vCPUs (AMD EPYC), summing to 4 s.", "HSE06+SOC single point with band energies, 2 runs (10 atoms, 24 k-points, light settings): 72 s (bands at 22 k-points) and 87 s (bands at 18 k-points) on 16 vCPUs.", "BoltzTraP2, band interpolation and Boltzmann transport (10 atoms, 7 bands, 216 irreducible k-points): 6 s on 4 vCPUs (AMD EPYC).", "BoltzTraP2, band interpolation and search for valleys (10 atoms, 7 bands, 216 irreducible k-points): 3 s on 4 vCPUs (AMD EPYC).", "Together these used 63 vCPU-minutes."]}}